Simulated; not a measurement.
{"material": "amorphous SiO₂/largely crystalline HfO₂ with an oxide layer of 75% Mo and 25% Ti", "family": "dipole layers between amorphous silica and largely crystalline hafnia", "design": {"dopant": "Mo", "codopant": "Ti", "share": 25}, "added_cations_1e14_per_cm2": {"Mo": 5.44, "Ti": 1.81}, "method": "Learned potentials made this structure. NEP89 quenched the two films, and PET-MAD relaxed them, and then, with every mass set to 25 u, melted the middle of the stack at 5000 K, held it at 3200 K for 4.5 ps, cooled it to 1400 K in 9 ps and then to 100 K, and relaxed it. r²SCAN at 500 eV (PAW, Γ point, dipole correction) then relaxed it for up to 12 steps, towards 0.12 eV/Å. Atoms tagged 0 stayed where the potentials put them, and those tagged 2 moved as one body. The undoped stacks' and crystalline oxides' values were calculated beforehand in the DFT code, with the same PAW files. A threshold shift is the vacuum step of a blank, which is the same stack with a layer of HfO₂, less this stack's.", "check_against_measurements": "This method missed its check: for six elements, differences between mean shifts were 0.32 V off, where 0.25 was allowed and predicting no change gives 0.44. That supports a large change's direction, and not its size. The other quantities are unchecked. No measured shift was compared for Mo. Measured with Ti alone, in other stacks: about +0.25 V for 1 nm of its oxide (Maeng et al., Applied Physics Letters 96, 082905, 2010).", "limits": "There is no silicon channel, gate metal or fixed charge, and the layer was put at the interface by hand. The potentials have no explicit long-range electrostatics. PET-MAD's energies favour large dipoles more than r²SCAN's do, so it probably exaggerates differences between layers. The slab's free faces can set its gap. The melt's height is fixed by an assumed volume for each oxide, which the added thickness mostly repeats.", "note": "This is one small glass. Its step scatters from glass to glass by 0.6 to 1.2 V, depending on the layer, so only the mean of many is a prediction. A state's shares are as the DFT code divides it among the atoms, and another division would give other shares.", "zero_of_the_shifts": "The blank only adds HfO₂ to HfO₂, which should shift nothing, yet its vacuum step lies 0.26 ± 0.05 V from that of the stack with no layer, for an unknown cause. So the zero of these shifts is unsure by about that much, and those from the blank were mostly more negative than the measured ones.", "threshold_shift_of_all_cells_V": {"mean": -0.298, "standard_error": 0.073, "cells": 119, "mean_from_the_stack_with_no_layer": -0.015}, "r2SCAN": {"vacuum_step_hafnia_less_silica_eV": -1.096, "slab_gap_eV": 2.335, "highest_filled_state_shares": {"Si": 0.0, "O": 0.97, "Hf": 0.0, "Mo": 0.03, "Ti": 0.0}, "lowest_empty_state_shares": {"Si": 0.0, "O": 0.38, "Hf": 0.03, "Mo": 0.55, "Ti": 0.04}, "threshold_shift_V": -0.43, "largest_force_left_eV_per_angstrom": 2.144, "dopants": {"Mo": {"effective_coordination_number": 4.01, "oxygen_bond_angstrom": 1.781, "share_of_its_oxygens_on_Si": 0.08, "share_of_its_oxygens_on_Hf": 0.42}, "Ti": {"effective_coordination_number": 3.99, "oxygen_bond_angstrom": 1.874, "share_of_its_oxygens_on_Si": 0.0, "share_of_its_oxygens_on_Hf": 0.56}}, "Si_O_Si_bridges": 47, "oxygens_on_one_Si": 2, "O_O_bonds": 0}, "structure_from_the_learned_potentials": {"cell_angstrom": [10.5, 10.5, 31.0], "elements": "Si Si O O Si O Si O Si Si O O O O O O Si O O Si O O Si O O O O O Si O O O O Si O O Si Si O O Si O Si Si O O Si Si O O O O O O Si O O O O O O O Si O O Si O Si Si O O Si O O O Hf Hf O Hf Hf O Hf Hf O O O O O O Hf O O O O O O O O O Hf Hf O O O Hf Hf O O O Hf O O O O Hf O Hf O O Hf Hf O Hf Hf Hf Hf O O O O O Hf O Hf O O O O O Hf O O O Hf O O Mo O O O Mo O O O O O Mo Ti Mo Ti O O O O O O O Mo Mo O O O O O", "tags": "101011110001111000100001101100000001100111100011101010011100011000010001112212221112122122111221222121121112122221211122121121211122221121211122111111111111111111111111111111", "positions_angstrom": [[1.21, 5.031, 12.916], [3.743, 7.962, 6.408], [9.89, 8.6, 13.033], [6.683, 7.696, 8.303], [9.502, 7.255, 12.181], [1.337, 7.834, 9.768], [6.23, 9.902, 12.342], [2.691, 5.596, 9.437], [7.82, 4.75, 7.461], [2.595, 2.684, 7.737], [5.491, 1.182, 6.574], [0.478, 10.202, 9.725], [5.385, 5.644, 12.78], [5.104, 0.418, 13.001], [6.013, 9.987, 10.724], [7.615, 5.301, 8.979], [2.109, 6.927, 8.717], [10.08, 1.79, 8.574], [6.151, 6.849, 10.672], [6.416, 6.373, 9.187], [4.412, 10.348, 8.536], [3.906, 3.559, 8.057], [4.159, 0.345, 7.0], [9.127, 6.311, 19.473], [6.008, 8.343, 12.814], [9.396, 4.462, 7.298], [4.412, 3.05, 12.861], [4.205, 1.338, 10.773], [6.806, 7.455, 6.691], [1.114, 6.364, 7.585], [6.284, 1.548, 9.071], [2.072, 2.208, 9.174], [2.573, 7.153, 5.556], [4.028, 4.717, 9.178], [5.128, 5.672, 8.525], [0.43, 1.905, 11.1], [10.439, 8.642, 9.631], [6.64, 1.864, 7.505], [7.368, 5.939, 6.436], [2.739, 5.103, 12.381], [0.89, 1.802, 12.636], [1.827, 1.984, 18.067], [9.21, 10.036, 13.428], [9.496, 8.738, 6.763], [3.752, 9.564, 6.108], [1.523, 3.654, 7.064], [4.044, 1.524, 12.387], [0.711, 1.343, 9.627], [4.541, 4.268, 10.636], [0.493, 5.216, 5.368], [8.004, 6.659, 12.496], [6.892, 3.44, 7.228], [0.128, 6.035, 12.229], [9.544, 8.254, 8.324], [1.056, 6.641, 5.993], [9.463, 7.965, 10.724], [10.317, 0.748, 13.317], [7.793, 10.325, 12.66], [3.296, 7.754, 7.972], [2.926, 1.389, 6.847], [8.011, 1.134, 7.108], [2.447, 1.302, 12.779], [4.287, 4.548, 12.215], [10.473, 7.84, 5.811], [5.292, 7.533, 6.075], [9.605, 1.288, 7.08], [10.063, 10.273, 6.698], [5.222, 0.542, 9.777], [0.107, 3.94, 6.36], [7.954, 8.522, 6.221], [10.096, 2.412, 5.971], [6.391, 6.848, 12.256], [5.145, 8.291, 19.742], [5.719, 0.654, 20.049], [1.904, 4.083, 23.815], [8.624, 0.582, 25.197], [6.982, 2.27, 20.047], [4.623, 7.588, 23.621], [3.377, 0.584, 25.206], [6.038, 2.334, 24.096], [8.549, 5.629, 21.872], [6.863, 9.451, 20.4], [1.785, 2.288, 20.255], [9.875, 4.087, 23.611], [3.218, 2.412, 21.703], [9.874, 0.585, 23.615], [4.673, 2.338, 25.573], [5.646, 9.368, 22.034], [4.623, 0.588, 23.619], [0.791, 5.834, 24.097], [0.529, 2.354, 21.96], [4.548, 9.228, 16.656], [8.117, 2.457, 15.327], [9.872, 7.586, 23.612], [1.904, 7.586, 23.816], [8.394, 9.433, 21.872], [9.922, 2.337, 25.571], [7.482, 9.335, 25.62], [7.481, 5.83, 25.626], [9.622, 0.506, 21.521], [6.038, 9.334, 24.099], [2.88, 4.211, 19.955], [5.797, 3.94, 20.028], [2.231, 2.335, 25.632], [9.304, 7.578, 21.475], [1.712, 9.486, 20.254], [0.588, 5.877, 21.75], [2.232, 9.335, 25.631], [0.5, 9.333, 21.971], [3.376, 7.585, 25.208], [7.153, 0.584, 23.805], [4.623, 4.092, 23.621], [1.903, 0.585, 23.818], [10.027, 0.257, 17.31], [0.791, 2.334, 24.1], [5.749, 2.337, 21.974], [7.123, 5.61, 20.209], [5.734, 5.843, 21.838], [9.923, 9.331, 25.571], [8.627, 7.581, 25.198], [9.554, 3.913, 21.539], [7.48, 2.332, 25.62], [4.335, 0.646, 21.536], [4.275, 7.689, 21.509], [0.79, 9.334, 24.1], [5.705, 7.763, 17.818], [7.154, 4.085, 23.806], [7.025, 2.341, 18.011], [0.573, 2.306, 15.613], [8.758, 4.624, 17.145], [7.15, 7.582, 23.813], [3.376, 4.084, 25.207], [9.922, 5.832, 25.568], [8.626, 4.082, 25.196], [2.514, 7.51, 20.282], [2.949, 0.614, 20.011], [4.673, 5.835, 25.583], [7.439, 7.559, 20.731], [2.23, 5.835, 25.627], [4.466, 4.078, 21.517], [6.893, 7.597, 16.038], [8.391, 3.953, 19.757], [4.675, 9.337, 25.577], [6.036, 5.832, 24.104], [8.341, 0.388, 19.765], [3.274, 5.827, 21.753], [1.085, 1.002, 16.818], [0.394, 3.97, 19.935], [3.175, 9.384, 21.751], [8.768, 9.678, 14.973], [1.85, 5.72, 20.381], [2.207, 0.088, 15.908], [0.888, 4.572, 17.194], [9.532, 8.107, 17.197], [6.079, 4.207, 15.934], [1.03, 6.214, 18.917], [7.432, 3.406, 16.567], [9.148, 9.567, 18.502], [2.937, 8.479, 16.891], [9.821, 4.983, 18.594], [7.361, 9.024, 18.366], [0.826, 3.403, 13.136], [2.14, 7.94, 15.494], [10.065, 8.69, 19.769], [0.465, 0.689, 20.018], [1.85, 9.316, 18.155], [8.431, 2.223, 21.596], [1.405, 4.014, 15.654], [8.593, 7.957, 15.712], [3.048, 3.701, 15.737], [9.25, 6.656, 14.868], [3.704, 7.041, 17.649], [6.43, 6.106, 18.442], [1.204, 5.44, 14.506]]}, "structure_after_r2SCAN": {"cell_angstrom": [10.5, 10.5, 31.0], "elements": "Si Si O O Si O Si O Si Si O O O O O O Si O O Si O O Si O O O O O Si O O O O Si O O Si Si O O Si O Si Si O O Si Si O O O O O O Si O O O O O O O Si O O Si O Si Si O O Si O O O Hf Hf O Hf Hf O Hf Hf O O O O O O Hf O O O O O O O O O Hf Hf O O O Hf Hf O O O Hf O O O O Hf O Hf O O Hf Hf O Hf Hf Hf Hf O O O O O Hf O Hf O O O O O Hf O O O Hf O O Mo O O O Mo O O O O O Mo Ti Mo Ti O O O O O O O Mo Mo O O O O O", "tags": "101011110001111000100001101100000001100111100011101010011100011000010001112212221112122122111221222121121112122221211122121121211122221121211122111111111111111111111111111111", "positions_angstrom": [[1.217, 5.026, 13.124], [3.743, 7.962, 6.408], [9.821, 8.606, 13.246], [6.683, 7.696, 8.303], [9.527, 7.301, 12.308], [1.349, 7.844, 9.766], [6.246, 9.923, 12.392], [2.69, 5.596, 9.428], [7.82, 4.75, 7.461], [2.595, 2.684, 7.737], [5.491, 1.182, 6.574], [0.471, 10.201, 9.704], [5.395, 5.662, 12.792], [5.096, 0.433, 13.019], [6.074, 10.037, 10.764], [7.615, 5.301, 8.979], [2.109, 6.927, 8.717], [10.08, 1.79, 8.574], [6.238, 6.83, 10.693], [6.416, 6.373, 9.187], [4.412, 10.348, 8.536], [3.906, 3.559, 8.057], [4.159, 0.345, 7.0], [9.692, 6.778, 20.284], [5.999, 8.354, 12.804], [9.396, 4.462, 7.298], [4.445, 3.061, 12.864], [4.206, 1.332, 10.776], [6.806, 7.455, 6.691], [1.114, 6.364, 7.585], [6.284, 1.548, 9.071], [2.072, 2.208, 9.174], [2.573, 7.153, 5.556], [4.028, 4.717, 9.178], [5.128, 5.672, 8.525], [0.426, 1.897, 11.094], [10.443, 8.642, 9.65], [6.64, 1.864, 7.505], [7.368, 5.939, 6.436], [2.746, 5.108, 12.538], [0.881, 1.862, 12.635], [2.214, 2.891, 19.343], [9.234, 10.099, 13.586], [9.496, 8.738, 6.763], [3.752, 9.564, 6.108], [1.523, 3.654, 7.064], [4.044, 1.542, 12.391], [0.711, 1.341, 9.628], [4.499, 4.299, 10.66], [0.493, 5.216, 5.368], [8.029, 6.684, 12.604], [6.892, 3.44, 7.228], [0.146, 6.091, 12.464], [9.544, 8.254, 8.324], [1.056, 6.641, 5.993], [9.545, 8.006, 10.838], [10.333, 0.794, 13.335], [7.778, 10.329, 12.852], [3.296, 7.754, 7.972], [2.926, 1.389, 6.847], [8.011, 1.134, 7.108], [2.446, 1.362, 12.775], [4.278, 4.57, 12.251], [10.473, 7.84, 5.811], [5.292, 7.533, 6.075], [9.605, 1.288, 7.08], [10.063, 10.273, 6.698], [5.234, 0.538, 9.791], [0.107, 3.94, 6.36], [7.954, 8.522, 6.221], [10.096, 2.412, 5.971], [6.422, 6.858, 12.287], [5.778, 8.806, 21.011], [6.346, 1.198, 21.355], [2.532, 4.658, 25.08], [9.252, 1.157, 26.462], [7.597, 2.84, 21.353], [5.25, 8.162, 24.886], [4.005, 1.159, 26.471], [6.666, 2.908, 25.361], [9.25, 6.25, 23.001], [7.494, 10.0, 21.672], [2.412, 2.863, 21.532], [10.502, 4.661, 24.876], [3.857, 2.973, 22.968], [10.501, 1.16, 24.879], [5.301, 2.912, 26.838], [6.273, 9.898, 23.298], [5.251, 1.162, 24.884], [1.418, 6.409, 25.361], [1.154, 2.928, 23.227], [5.035, 9.874, 18.061], [8.677, 2.449, 16.625], [10.5, 8.16, 24.876], [2.531, 8.161, 25.081], [8.999, 10.018, 23.17], [10.549, 2.911, 26.836], [8.109, 9.91, 26.885], [8.108, 6.405, 26.89], [10.236, 1.099, 22.788], [6.666, 9.909, 25.363], [3.538, 4.764, 21.233], [6.436, 4.531, 21.277], [2.858, 2.909, 26.897], [9.968, 8.233, 22.773], [2.325, 10.058, 21.488], [1.247, 6.464, 23.022], [2.859, 9.91, 26.896], [1.08, 9.84, 23.198], [4.003, 8.159, 26.473], [7.78, 1.159, 25.07], [5.251, 4.666, 24.886], [2.531, 1.159, 25.083], [10.549, 1.24, 18.667], [1.418, 2.908, 25.365], [6.38, 2.919, 23.236], [7.787, 6.186, 21.351], [6.401, 6.441, 23.07], [10.55, 9.905, 26.836], [9.255, 8.155, 26.462], [10.175, 4.488, 22.789], [8.108, 2.906, 26.884], [4.941, 1.202, 22.79], [4.889, 8.237, 22.78], [1.417, 9.908, 25.364], [6.299, 8.353, 19.057], [7.781, 4.659, 25.071], [7.504, 2.706, 19.329], [1.247, 3.258, 16.605], [9.645, 4.475, 18.386], [7.778, 8.157, 25.078], [4.003, 4.659, 26.472], [10.55, 6.406, 26.833], [9.254, 4.656, 26.46], [3.091, 8.048, 21.6], [3.568, 1.194, 21.211], [5.3, 6.41, 26.848], [8.182, 8.124, 21.874], [2.858, 6.41, 26.892], [5.116, 4.66, 22.774], [7.356, 8.414, 17.18], [9.018, 4.477, 21.027], [5.302, 9.911, 26.842], [6.664, 6.406, 25.369], [8.967, 0.961, 21.048], [3.919, 6.369, 23.032], [1.488, 2.028, 17.99], [1.041, 4.583, 21.237], [3.791, 9.962, 22.985], [8.991, 10.012, 15.204], [2.48, 6.259, 21.638], [2.62, 0.849, 17.488], [1.246, 5.893, 17.752], [9.97, 9.272, 17.958], [7.007, 4.626, 17.064], [1.791, 6.64, 20.066], [8.125, 3.529, 17.805], [9.719, 10.213, 19.668], [3.49, 8.981, 18.189], [10.557, 5.458, 19.704], [7.972, 9.628, 19.616], [0.751, 3.448, 13.1], [2.747, 8.585, 16.706], [10.584, 9.248, 20.93], [1.096, 1.252, 21.313], [2.381, 9.602, 19.5], [9.055, 2.79, 22.903], [1.821, 5.025, 16.398], [8.975, 8.744, 16.578], [3.482, 4.969, 16.424], [9.653, 7.302, 16.007], [4.372, 7.527, 18.808], [7.067, 6.692, 19.597], [1.278, 5.497, 14.697]]}, "run_times": ["melt and quench of 2 cells with the learned potential PET-MAD, 64 runs (174 atoms): 2,381 to 6,620 s each on 4 vCPUs (AMD EPYC, Intel Xeon).", "r²SCAN relaxation, 127 runs (174 atoms): 99 to 1,526 s each on 16 vCPUs (AMD EPYC, Intel Xeon).", "HSE06 single point, 4 runs (174 atoms): 614 to 946 s each on 16 vCPUs (AMD EPYC, Intel Xeon)."]}